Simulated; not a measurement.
{"series": "The midpoint of the slip by 1/3[1 -1 0 0] on (0 0 0 1) in hcp Co(1−x)Pt(x)", "what_changes": "the composition", "about": "These values are gathered from the members' own records, and the series may have further members that aren't given here. A pair of members is compared in the methods that have both. The methods disagree on it if two put it in opposite orders, each by more than any stated margin, and it's otherwise too close to tell if one is within that margin. Signs are counted likewise. A percentage is null where the mean size is within the margin. Agreement between methods doesn't show that they're right.", "quantities": [{"quantity": "the fault's energy, in mJ/m²", "methods_and_checks": ["The energy of slip hasn't been checked against measurements."], "members": [{"member": "x = 0"}, {"member": "x = 0.083"}, {"member": "x = 0.167"}, {"member": "x = 0.25"}]}]}